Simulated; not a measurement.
{"material": "amorphous Si₃₉Sb₁₉Se₃₁Te₁₁", "nominal_atomic_percent": {"Sb": 19.0, "Se": 31.0, "Si": 39.0, "Te": 11.0}, "how_its_cells_were_made": "A learned potential (a NEP) cooled 6 melts of about 100 atoms (starting temperature 1200 K) at 0.7 K/ps, under 0.3 GPa, and another, PET-MAD, annealed them. VASP, in r²SCAN+rVV10 without spin, then relaxed each glass's atoms and volume at 0 K. The melts were cooled under a load, which was chosen to bring six trial glasses near their measured densities. So fast a quench leaves more disorder than a real glass has, and the composition may really crystallise or unmix.", "cell": "Number 5 of 6. One cell's values scatter about the glass's.", "atoms_in_the_cell": {"Sb": 18, "Se": 30, "Si": 38, "Te": 11}, "structure": {"method": "A learned potential's quench, last relaxed in r²SCAN+rVV10 by our DFT code.", "cubic_cell_side_angstrom": 14.061, "positions_angstrom": {"Sb": [[13.47, 7.1, 1.67], [12.6, 4.41, 11.81], [10.17, 2.81, 10.46], [13.64, 7.2, 12.8], [2.49, 7.05, 12.89], [4.99, 1.08, 10.78], [1.46, 13.18, 12.65], [5.37, 10.93, 12.24], [7.8, 2.95, 6.13], [2.52, 10.65, 11.53], [4.23, 13.8, 13.18], [2.95, 1.83, 4.28], [2.21, 5.69, 6.55], [13.46, 11.83, 2.69], [1.43, 1.57, 1.78], [7.51, 8.0, 2.16], [1.88, 12.75, 1.47], [7.81, 0.27, 13.51]], "Se": [[8.09, 10.68, 4.25], [0.44, 3.07, 12.93], [10.96, 12.85, 5.41], [2.61, 5.21, 2.55], [7.94, 4.57, 2.35], [11.3, 9.16, 4.23], [12.23, 1.41, 3.54], [7.65, 4.13, 12.87], [2.16, 13.47, 4.91], [10.53, 7.45, 7.45], [0.12, 7.77, 9.51], [5.55, 7.0, 0.58], [11.41, 13.23, 11.88], [1.55, 9.97, 3.82], [7.2, 10.16, 0.65], [9.78, 7.23, 1.14], [5.32, 13.7, 6.57], [3.59, 10.21, 0.6], [5.58, 4.35, 5.27], [2.21, 2.44, 9.02], [13.32, 0.45, 9.29], [12.81, 10.54, 7.27], [4.62, 8.6, 4.12], [12.03, 13.14, 0.95], [11.46, 9.81, 10.45], [0.04, 2.73, 6.19], [10.5, 1.94, 6.96], [7.01, 9.56, 7.42], [13.15, 4.53, 9.11], [5.36, 12.35, 2.96]], "Si": [[5.13, 1.72, 2.74], [3.09, 8.96, 2.37], [2.47, 9.67, 7.36], [9.16, 3.49, 3.94], [10.1, 12.3, 1.8], [10.86, 9.5, 6.46], [2.6, 4.41, 10.24], [0.25, 8.8, 7.39], [12.94, 9.64, 1.25], [9.94, 8.37, 9.47], [2.24, 4.44, 12.56], [8.98, 13.02, 6.59], [5.69, 3.34, 12.01], [4.2, 12.47, 4.94], [5.86, 3.93, 3.08], [10.28, 11.24, 3.88], [8.31, 11.86, 10.25], [4.66, 5.1, 1.46], [11.37, 8.36, 12.2], [7.3, 0.35, 5.58], [9.18, 2.38, 12.83], [11.91, 2.72, 5.42], [3.82, 1.67, 0.77], [8.72, 10.7, 6.45], [3.37, 10.23, 5.22], [10.18, 1.88, 2.58], [6.75, 0.11, 3.29], [9.27, 13.53, 8.86], [9.31, 10.89, 0.13], [11.11, 0.44, 9.98], [7.95, 9.61, 9.53], [4.13, 3.69, 13.71], [8.69, 0.11, 1.93], [14.03, 2.47, 8.47], [2.0, 7.1, 1.42], [1.19, 5.81, 8.93], [9.26, 12.44, 12.36], [10.82, 9.1, 0.3]], "Te": [[3.79, 7.62, 8.05], [5.83, 12.33, 9.83], [11.1, 4.97, 4.6], [5.07, 4.82, 9.98], [10.97, 3.01, 0.43], [2.36, 11.72, 8.84], [14.04, 7.07, 5.58], [9.78, 6.6, 11.24], [6.21, 8.48, 10.95], [7.77, 1.49, 9.39], [13.76, 10.22, 13.0]]}}, "density": {"method": "The volume that VASP's r²SCAN+rVV10 gave after the learned potential's quench.", "known_error": "It was about 4% under the measured density in 32 chalcogenide glasses and films.", "g_per_cm3": 4.2}, "thermal_conductivity": {"method": "Calculated by the harmonic theory of Allen and Feldman, in r²SCAN+rVV10 without spin, by our plane-wave PAW DFT code. That relaxed the cell's atoms again at its volume, to 0.003 eV/Å, and found its force constants by perturbation theory, at 300 eV and Γ. They were interpolated to 4×4×4 wavevectors, with the long-ranged forces of the Born charges. A mode's diffusivity sums its couplings to the others by the heat flux, and we gave that sum's delta function a Gaussian's standard deviation of 0.49 meV, which is four spacings of the lower half of the modes. The modes have Bose–Einstein statistics, and the structure is frozen at every temperature. Anharmonicity, the long free paths of sound waves, any electrons' heat and a film's interfaces are left out.", "known_error": "It usually reads low, and it failed its check on changes. For about 35 chalcogenide glasses and films at room temperature, it gave a median of about 0.75 of the measured value, and 0.6 to 1.15 for eight in ten. Most bulk selenides read about 0.7, as did Ge₂Sb₂Te₅, the best-measured film, while one laboratory's films and two Te-rich glasses mostly read high. It followed the changes among bulk Ge–Ga–Se glasses, but among like tellurides it did worse than assuming none. Other temperatures are unchecked, and many such glasses soften or crystallise below 600 K.", "at_300_k_w_per_m_k": 0.166, "along_x_y_and_z_at_300_k_w_per_m_k": [0.163, 0.151, 0.184], "by_temperature_w_per_m_k": {"100 K": 0.14, "150 K": 0.153, "200 K": 0.16, "250 K": 0.163, "300 K": 0.166, "400 K": 0.168, "500 K": 0.17, "600 K": 0.17}}, "dielectric_response": {"method": "Perturbation theory in r²SCAN+rVV10 by our DFT code, on one shifted k-point, with the ions' part from the harmonic modes at Γ. One soft mode can dominate that part in a cell.", "known_error": "These weren't checked against measurements, and defect levels in a quenched cell's gap can inflate them. In 99 chalcogenide cells the electronic constant was a median 6% above that of a method in VASP, and the static one 9%. In this cell, the program warned that the k-points may be too few for this response.", "electronic_dielectric_constant": 11.0, "static_dielectric_constant": 16.6, "mean_born_charges_e": {"Sb": 1.13, "Se": -1.77, "Si": 1.27, "Te": -1.41}}, "run_times": ["r²SCAN+rVV10 relaxation, perturbation theory with a field and Allen–Feldman sums in our DFT code (97 atoms): 739 s on 16 vCPUs (AMD EPYC)."]}